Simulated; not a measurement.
{"formula": "Cd12Ge17B8O58", "space_group": "P-4", "property": "relaxed structure and ground state", "method": {"name": "RPBE", "program": "dft", "in_general": "The crystal is relaxed with density functional theory in a plane-wave PAW code, using RPBE, a GGA functional, with spin. DFT starts from a learned potential's guess (PET-MAD or PET-OMat) where that lies near the starting structure, and from the starting structure too where the guess goes far. A few collinear magnetic orders are tried wherever a moment survives, and the relaxation keeps the starting symmetry unless such an order lowers it. All this is at 0 K, for perfectly ordered crystals, without zero-point energy, spin–orbit coupling, a Hubbard U or long-range dispersion forces."}, "structure": {"cell": {"a": 15.331, "c": 4.824}, "sites": [["Cd", "4h", 0.0124, 0.3212, 0.4841], ["Cd", "4h", 0.1059, 0.8548, 0.4897], ["Cd", "4h", 0.2416, 0.6401, 0.499], ["Ge", "1a", 0, 0, 0], ["Ge", "4h", 0.1044, 0.5148, 0.9969], ["Ge", "4h", 0.1918, 0.2831, -0.0025], ["Ge", "4h", 0.2174, 0.4231, 0.4958], ["Ge", "4h", 0.3557, 0.4637, 0.9913], ["B", "4h", 0.0269, 0.1848, 0.9635], ["B", "4h", 0.1176, 0.7087, 0.977], ["O", "2g", 0, 0.5, 0.1677], ["O", "4h", 0.0215, 0.0956, 0.8018], ["O", "4h", 0.0335, 0.1775, 0.2551], ["O", "4h", 0.0502, 0.7669, 0.8504], ["O", "4h", 0.102, 0.62, 0.8348], ["O", "4h", 0.1058, 0.2269, 0.8197], ["O", "4h", 0.1142, 0.4343, 0.7295], ["O", "4h", 0.1195, 0.708, 0.2729], ["O", "4h", 0.1436, 0.3484, 0.2652], ["O", "4h", 0.1846, 0.5205, 0.268], ["O", "4h", 0.2042, 0.7382, 0.8425], ["O", "4h", 0.256, 0.3274, 0.7213], ["O", "4h", 0.2824, 0.5028, 0.7243], ["O", "4h", 0.312, 0.3953, 0.2574], ["O", "4h", 0.3996, 0.5585, 0.1618]], "relaxed_in": "RPBE", "starting_structure": "a measured one from the Crystallography Open Database", "before_relaxation": {"space_group": "P-4", "cell": {"a": 14.928, "c": 4.697}, "sites": [["Cd", "4h", 0.0108, 0.3253, 0.4838], ["Cd", "4h", 0.1064, 0.8537, 0.4898], ["Cd", "4h", 0.2461, 0.6383, 0.4972], ["Ge", "1a", 0, 0, 0], ["Ge", "4h", 0.1045, 0.5136, 0.9999], ["Ge", "4h", 0.192, 0.2827, 0.0009], ["Ge", "4h", 0.2168, 0.4223, 0.4981], ["Ge", "4h", 0.3553, 0.4624, 0.9927], ["B", "4h", 0.0276, 0.1849, 0.9626], ["B", "4h", 0.118, 0.7074, 0.9736], ["O", "2g", 0, 0.5, 0.1767], ["O", "4h", 0.0213, 0.0948, 0.7983], ["O", "4h", 0.0342, 0.1784, 0.2575], ["O", "4h", 0.0495, 0.7655, 0.8474], ["O", "4h", 0.1024, 0.6172, 0.8295], ["O", "4h", 0.1074, 0.2267, 0.8151], ["O", "4h", 0.1132, 0.4326, 0.7297], ["O", "4h", 0.1213, 0.706, 0.2741], ["O", "4h", 0.1432, 0.3491, 0.2665], ["O", "4h", 0.1862, 0.5193, 0.2697], ["O", "4h", 0.2052, 0.7373, 0.8346], ["O", "4h", 0.257, 0.3288, 0.7271], ["O", "4h", 0.2814, 0.5031, 0.7265], ["O", "4h", 0.3128, 0.394, 0.2634], ["O", "4h", 0.3988, 0.5584, 0.1622]]}}, "values": {"volume_Å3_per_atom": 11.94, "density_g_per_cm3": 5.27, "formation_energy_eV_per_atom": -1.519, "band_gap_eV": 1.9, "least_direct_gap_eV": 2.04, "magnetic_order": "none"}, "measured": ["The calculation began from the structure of COD 4326212 (Xu et al., Inorganic Chemistry, 2011, doi:10.1021/ic2008254)."], "notes_on_the_results": {"notes": ["Relaxed Cd₁₂Ge₁₇B₈O₅₈: space group P-4, 95 atoms in the primitive cell, 11.94 Å³ per atom, 5.27 g/cm³", "Neighbours: Cd1 and Cd3 have 7 O at 2.31 to 2.73 Å [more O from 3.18 Å]. Cd2 has 8 O (7 at 2.36 to 2.58 and 1 at 2.89 Å). Ge1, Ge2, Ge3 and Ge5 have 4 O at 1.78 to 1.81 Å [GeO₄ tetrahedron, angles 103 to 123°]. Ge4 has 6 O at 1.90 to 1.96 Å [GeO₆ octahedron, angles 85 to 95°]. B1 and B2 have 4 O at 1.41 to 1.58 Å. O1 and O15 have 2 Ge at 1.80 to 1.81 Å (126 to 127° apart). O2, O5 and O6 have 1 B at 1.54 to 1.58 Å, 1 Ge at 1.78 to 1.79 Å (B–O–Ge 117 to 127°) and 2 Cd at 2.37 to 2.70 Å. O3 and O8 have 1 B at 1.41 to 1.43 Å and 3 Cd at 2.31 to 2.49 Å. O4 has 2 B at 1.50 Å (134° apart) and 2 Cd at 2.36 and 2.42 Å. O7, O13 and O14 have 2 Ge at 1.79 to 1.95 Å (121 to 126° apart) and 1 Cd at 2.45 to 2.73 Å. O9, O10 and O12 have 2 Ge at 1.79 to 1.96 Å (120 to 124° apart) and 1 Cd at 2.31 to 2.32 Å. O11 has 1 B at 1.55 Å, 1 Ge at 1.79 Å (B–O–Ge 125°) and 2 Cd at 2.31 and 2.89 Å. The shortest Cd–B distance is 3.09 Å, Ge–Ge 3.23 Å, Cd–Cd 3.25 Å and Cd–Ge 3.35 Å.", "Formation energy: −1.519 eV per atom, from hcp Cd (space group P6_3/mmc), Ge (space group Fd-3m), α-rhombohedral B (space group R-3m) and O₂ molecules.", "Magnetism: no moments survive from a start with parallel spins.", "Band gap (RPBE): 1.90 eV, indirect, from Z to Γ. The least direct gap is 2.04 eV, at Γ."]}, "run_times": {"this_calculation": ["The learned potential PET-MAD, first guess at the structure, which DFT may not use (95 atoms): 30 s on 4 vCPUs (Intel Xeon).", "RPBE single point, 2 runs (95 atoms): 55 s (32 k-points) and 78 s (12 k-points, spin-polarised) on 16 vCPUs.", "RPBE relaxation (95 atoms, 12 k-points, 8 steps): 78 s on 16 vCPUs (AMD EPYC).", "RPBE single point with band energies, 2 runs (95 atoms, 12 k-points): 90 s (bands at 19 k-points) and 2.3 min (bands at 53 k-points) on 16 vCPUs.", "Together these used 2.0 vCPU-hours."]}}